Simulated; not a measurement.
{"formula": "ThIr3B2", "space_group": "P6/mmm", "property": "optical response and colour of a metal", "method": {"name": "r²SCAN", "program": "dft", "known_error": "In our tests on 21 metals, its reflectance near 633 nm missed the measured one by 4 percentage points in the median, but by 19 to 28 in copper, TiN and AuAl₂, and in an earlier test by 38 in VN."}, "notes": ["The spectrum is that of independent particles, without local fields or spin–orbit coupling. The free electrons' damping isn't calculated, but taken as 0.1 eV. The transitions between bands are smeared by 0.1 eV, and their lifetimes, which would smooth peaks and dips, are left out.", "A reflectance is a flat surface's at normal incidence, and the colour is that of its mirror reflection in daylight. They and ε are means over polarisations. The film is free-standing and has that mean ε, and the sunlight is AM1.5G. The sphere is far smaller than the wavelength, and a value for a range is a mean over photon energy.", "These are the figures of the magnetic order that is given, and can change much with that order. The plasma energy and colour can be far off if the moments are false.", "The lowest plasmon is taken as the first energy at which ε₁ rises through zero with an ε₂ under 2, or under 5 if that zero is sharp. The strongest peak of energy loss can lie far higher. Over 8 eV ε₁ often grazes zero, so the plasmon can be many eV wide, and another zero could have counted. Its energy hasn't been tested against measurement.", "The remaining notes are on the crystal's structure and ground state.", "A real form can lie above another if it is made at high pressure or temperature. DFT can also misrank two forms, as r²SCAN puts rutile above anatase, and hcp Co above bcc."], "caution": "The crystal's structure or ground state is in some doubt; see the notes after the results.", "structure": {"cell": {"a": 5.467, "c": 3.231}, "sites": [["Th", "1a", 0, 0, 0], ["Ir", "3g", 0.5, 0, 0.5], ["B", "2c", "1/3", "2/3", 0]], "relaxed_in": "r²SCAN", "starting_structure": "a measured one from the Crystallography Open Database"}, "values": {"unscreened_plasma_energy_of_free_electrons_eV": 4.95, "least_unscreened_plasma_energy_over_polarisations_eV": 2.87, "polarisation_of_plasmon_and_onset": "along c", "lowest_plasmon_eV": 22.81, "interband_onset_eV": null, "reflectance_percent": {"450 nm": 47, "550 nm": 55, "633 nm": 57, "650 nm": 57}, "permittivity_at_633_nm": {"ε1": 5.9, "ε2": 16}, "interband_ε2": {"0.5 eV": 47, "0.75 eV": 31, "1 eV": 19, "1.25 eV": 16, "1.5 eV": 18, "2 eV": 15, "3 eV": 17, "5 eV": 9.9}, "colour_CIELAB": {"L*": 79, "a*": -1, "b*": 7, "C*": 7}, "sunlight_absorbed_by_an_opaque_piece_percent": 42, "daylight_through_a_10_nm_film_percent": 25, "width_of_hyperbolic_range_eV": 0.35, "absorption_of_a_small_sphere_in_water_um2_per_um3": {"400 to 700 nm": 14, "700 to 1350 nm": 3.2}, "mean_interband_ε2_from_800_to_2500_nm": 24}, "ground_state": {"method": "r²SCAN", "program": "dft", "energy_above_hull_meV_per_atom": 23, "magnetic_order": "antiferromagnetic", "kind_of_order_is_decided_in_this_method": false}, "notes_on_the_results": {"notes": ["The free electrons' plasma energy is 4.95 eV (2.9 across c and 7.5 along c). The plasmon is given for light polarised along c, where the crystal conducts best. That polarisation's ε₁ first rises through zero at 2.71 eV, but with an ε₂ of 6.4 that is too damped to count as a plasmon. The lowest zero that is sharp, or has little loss, is the plasmon at 22.81 eV.", "Up to 8 eV, the mean ε₂ of the transitions between bands has local peaks of 22 at 2.5 eV and 10 at 6.7 eV. For light polarised along c, the ε₂ of the transitions between bands is already over 1 at 0.3 eV, the lowest energy that is looked at, so no onset is given. A clear window, in which it stays under 1 just above the plasmon, is looked for only where the plasmon lies under 5 eV.", "At 633 nm, by axis, ε is 16 + 19i across c and −14 + 9.9i along c. Depending on the polarisation, it reflects 48% across c and 76% along c, a contrast of 28 points.", "The absorption of a small sphere of it in water has no strong, clear peak between 0.5 and 5 eV, but rises to 45 μm² per μm³ by 5 eV. The sphere's plasmon needs ε₁ near −3.5 and a small ε₂.", "From 1.06 eV to 1.41 eV the crystal is hyperbolic: ε₁ is negative for one polarisation and positive for another, and in both larger in size than ε₂. The loss matters least at 1.20 eV, where ε is 18 + 15i across c and −50 + 25i along c. Its lower end is set by the positive ε₁, and just beyond it ε is 14 + 14i across c. Its upper end is set by the positive ε₁, and just beyond it ε is 20 + 20i across c.", "The remaining notes are on the crystal's structure and ground state.", "The crystal lies 23 meV per atom above another structure of this formula, one from our own calculations in space group Ama2.", "The magnetic order is undecided, since the lowest states are too close to rank with confidence. Only some starts reach its moments, and DFT often gives such a metal moments that the real one lacks, so this one's may not be real."]}, "run_times": {"this_property": ["r²SCAN single point with independent-particle optics (12 atoms, 750 k-points, 106 empty bands, spin-polarised): 34 min on 16 vCPUs (AMD EPYC)."]}}